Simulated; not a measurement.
{"formula": "CaGa2SnO6", "space_group": "R-3", "property": "refractive index and optical absorption", "method": {"name": "r²SCAN by independent particles, moved to HSE06's gap, without excitons, local fields, phonons or spin–orbit coupling", "program": "dft", "known_error": "In our tests on 54 crystals with direct gaps over 1.2 eV, it missed the refractive index measured below the gap by 3% on average, while Abbe numbers were about a quarter too high, and absorption near the edge was often only half the measured."}, "notes": ["The remaining notes are on the crystal's structure and ground state.", "The gap in r²SCAN is typically 20 to 30% too narrow, by our tests."], "structure": {"cell": {"a": 5.201, "c": 16.561}, "sites": [["Ca", "3a", 0, 0, 0], ["Ga", "6c", 0, 0, 0.1823], ["Sn", "3b", 0, 0, 0.5], ["O", "18f", 0.0028, 0.3192, 0.8967]], "relaxed_in": "r²SCAN", "starting_structure": "a calculated one from the Open Quantum Materials Database"}, "values": {"refractive_index_at_long_wavelengths": 1.8, "electronic_permittivity": 3.22, "refractive_index_at_589_nm": 1.82, "refractive_index_at_589_nm_by_polarisation": {"across c": 1.84, "along c": 1.78}, "birefringence_at_long_wavelengths": 0.063, "birefringence_at_589_nm": 0.067, "abbe_number": 46, "onset_of_direct_absorption_at_1_per_μm_eV": 5.23, "onset_above_band_gap_eV": 0.25, "onset_of_direct_absorption_at_10_per_μm_eV": 5.77, "direct_absorption_at_589_nm_per_μm": 0, "efficiency_of_an_ideal_solar_cell_0.5_μm_thick_by_direct_absorption_percent": 0.0}, "ground_state": {"method": "r²SCAN", "program": "dft", "energy_above_hull_meV_per_atom": 53, "magnetic_order": "none"}, "notes_on_the_results": {"notes": ["Every transition is moved up by 1.04 eV, which makes the least direct gap 5.16 eV, as in HSE06. The band gap in HSE06 is 4.97 eV, and without phonons nothing is absorbed between the two.", "The transition across r²SCAN's least direct gap, at Γ, is weak: its Kane energy 2|p|²/m is 0.91 eV, as a mean over polarisations (1.4 across c and 0.00 along c). That is summed over the 4 transitions within about 0.03 eV of the lowest. The first transition at that point whose mean Kane energy is 1 eV or more lies 0.16 eV higher.", "The polarisations' onsets lie close together: their spread, from where one reaches 1 per μm to where all do, is 0.08 eV.", "Up to 12 eV, the mean ε₂, smoothed, has peaks of 1.7 at 7.5 eV, 4.1 at 9.6 eV and 4.5 at 10.6 eV.", "The onsets share the error of HSE06's gap. In our tests on crystals other than halides to which it gave 4 to 6 eV, HSE06 missed 14 measured band gaps by 0.4 eV on average, nearly always too narrow, and 28 edges of absorption by as much, either way."]}, "run_times": {"this_property": ["HSE06 single point with band energies (10 atoms, 50 k-points, bands at 5 k-points): 15 s on 16 vCPUs (AMD EPYC).", "r²SCAN single point with independent-particle optics, 2 runs (10 atoms, 162 k-points): 11 s (1 k-point for the optics, 23 empty bands) and 11 min (35 empty bands) on 4 vCPUs (AMD EPYC).", "Together these used 47 vCPU-minutes."]}}